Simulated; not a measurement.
{"formula": "K3Pb2PaO6", "space_group": "P-3m1", "property": "Bader charges", "method": {"name": "r²SCAN, with Bader's analysis of the density", "program": "our DFT code", "known_error": "In our tests on over 100 crystals, our DFT code's and VASP's mean charges of an element differed by 0.01 e in the median, and by about 0.3 e at most, in perchlorates, where our DFT code's match a calculation with all the electrons."}, "notes": ["A Bader charge is not an oxidation state: in a salt it's usually smaller, and in an alloy it also counts how the atoms share the space.", "Our own script averages the atoms' charges, and gives any maximum of the density on a bond between two like atoms of a non-metal or metalloid to those atoms.", "The values leave out spin–orbit coupling.", "The remaining notes are on the crystal's structure and ground state.", "Few compounds of Pa have been made, so a missing competing phase is likelier than usual.", "Where empty 5f levels set the gap, that in r²SCAN can be far narrower than a hybrid functional's, and we haven't tested it against measurement.", "With spin–orbit coupling a gap in r²SCAN is usually too narrow, so it needn't be nearer the real one than the gap without."], "values": {"mean_charges_e": {"K": 0.84, "Pb": 1.12, "Pa": 2.93, "O": -1.28}, "mean_basin_volumes_Å3": {"K": 19.7, "Pb": 30.7, "Pa": 15.5, "O": 16.6}}, "structure": {"cell": {"a": 6.173, "c": 7.126}, "sites": [["K", "1a", 0, 0, 0], ["K", "2d", "1/3", "2/3", 0.3713], ["Pb", "2d", "1/3", "2/3", 0.8478], ["Pa", "1b", 0, 0, 0.5], ["O", "6i", 0.1643, 0.8357, 0.6802]], "relaxed_in": "r²SCAN", "starting_structure": "a calculated one from the Alexandria database"}, "ground_state": {"method": "r²SCAN", "program": "our DFT code", "energy_above_hull_meV_per_atom": 0, "magnetic_order": "none"}, "run_times": {"this_property": ["Our DFT code, r²SCAN single point with Bader charges (12 atoms, 180 k-points): 24 s on 4 vCPUs (Intel Xeon)."]}}